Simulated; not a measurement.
{"formula": "Ba2YFeO6", "space_group": "Fm-3m", "property": "altermagnetism and spin splitting", "method": {"name": "r²SCAN+U (U = 2.5 eV on Fe)", "program": "dft", "known_error": "Its classing of a given order agreed with a second analysis for all 137 antiferromagnets in our tests, so it is as sure as the calculated order and structure."}, "notes": ["These values belong to the calculated collinear order, which may well not be the real one, and another order would have others.", "The remaining notes are on the crystal's structure and ground state.", "In our tests on oxides, the gap in r²SCAN with a U missed measured ones by 0.5 eV on average, and was about as often too wide as too narrow.", "r²SCAN+U can choose the wrong magnetic order, or give one to a crystal that really has none."], "caution": "The crystal's structure or ground state is in some doubt; see the notes after the results.", "values": {"is_altermagnet": false, "largest_spin_moment_within_a_sphere_μB": 2.74}, "structure": {"cell": {"a": 8.201}, "sites": [["Ba", "8c", 0.25, 0.25, 0.25], ["Y", "4a", 0, 0, 0], ["Fe", "4b", 0.5, 0.5, 0.5], ["O", "24e", 0.2708, 0, 0]], "relaxed_in": "r²SCAN+U (U = 2.5 eV on Fe)", "starting_structure": "a calculated one from the Alexandria database"}, "ground_state": {"method": "r²SCAN+U", "program": "dft", "energy_above_hull_meV_per_atom": 13, "magnetic_order": "antiferromagnetic"}, "notes_on_the_results": {"notes": ["In the calculated order, spins are opposed in 2/3 of the Fe–Fe pairs at 5.80 Å and in none at 8.20 Å. The real crystal's pattern can be another.", "It isn't an altermagnet, since a translation takes one spin's atoms to the other's, which makes the two spins' bands the same at every k-point. None of the orders that were searched is one.", "The remaining notes are on the crystal's structure and ground state.", "In rougher runs, whose k-points may differ, another magnetic order has nearly the lowest one's energy, and a gap in r²SCAN+U that is about 0.5 eV wider."]}}